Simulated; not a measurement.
{"formula": "Na3Tl(TeO3)2", "space_group": "P-3", "property": "Bader charges", "method": {"name": "r²SCAN, with Bader's analysis of the density", "program": "our DFT code", "known_error": "In our tests on over 100 crystals, our DFT code's and VASP's mean charges of an element differed by 0.01 e in the median, and by about 0.3 e at most, in perchlorates, where our DFT code's match a calculation with all the electrons."}, "notes": ["A Bader charge is not an oxidation state: in a salt it's usually smaller, and in an alloy it also counts how the atoms share the space.", "Our own script averages the atoms' charges, and gives any maximum of the density on a bond between two like atoms of a non-metal or metalloid to those atoms.", "The values leave out spin–orbit coupling.", "The remaining notes are on the crystal's structure and ground state.", "The gap in r²SCAN is typically 20 to 30% too narrow, by our tests."], "structure": {"cell": {"a": 5.841, "c": 7.031}, "sites": [["Na", "1a", 0, 0, 0], ["Na", "2d", "1/3", "2/3", 0.1084], ["Tl", "1b", 0, 0, 0.5], ["Te", "2d", "1/3", "2/3", 0.674], ["O", "6g", 0.0674, 0.372, 0.798]], "relaxed_in": "r²SCAN", "starting_structure": "a calculated one, made by putting other elements into a structure from the Materials Project or the Crystallography Open Database and relaxing it with the learned potential PET-OMat"}, "values": {"mean_charges_e": {"Na": 0.89, "Tl": 0.71, "Te": 2.15, "O": -1.28}, "mean_basin_volumes_Å3": {"Na": 8.8, "Tl": 27.6, "Te": 22.1, "O": 18.2}}, "ground_state": {"method": "r²SCAN", "program": "our DFT code", "energy_above_hull_meV_per_atom": 54, "magnetic_order": "none"}, "run_times": {"this_property": ["Our DFT code, r²SCAN single point with Bader charges (12 atoms, 192 k-points): 24 s on 4 vCPUs (Intel Xeon)."]}}